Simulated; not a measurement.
{"property": "formation energy and charge levels of a defect in a 2D semiconductor or insulator", "host": "monolayer InSe (GaSe type)", "formula": "InSe", "defect": "Pt on a site of Se", "symbol": "Pt_Se", "series": ["Atoms on a site of Se, in monolayer InSe, with what is put in changing", "Monolayers with Pt on the site of an anion, with the host changing"], "method": "Plane-wave PAW DFT in our DFT code, on a free-standing monolayer that repeats only in its plane, with no symmetry and no vibrations. r²SCAN+rVV10 made 64 rough relaxations in a cell of 36 sites at one k-point, from different sites, remade bonds, random moves and net spins, and from the lowest neutral shapes among 120 relaxations in the learned potential PET-MAD and in another. r²SCAN+rVV10 relaxed the lowest few at each charge in the main cell of 144 sites at Γ, and HSE06, which has no dispersion here, relaxed the lowest few of those, and each charge's shape at the next. r²SCAN+rVV10 also tried HSE06's lowest. rev-vdW-DF2 relaxed only r²SCAN+rVV10's lowest, or failing that HSE06's. Each of these three functionals has its own lattice, which is held. Forces were brought under 0.025 eV/Å. The charges from −2 to +2 were tried. The screened hybrid is a single point on HSE06's structure. It is r²SCAN with a share of exact exchange that follows the sheet's calculated screening, from 14% at short range to 100% at long range. Spin–orbit coupling is only in the values that name it, which are single points with any moment along the normal. Each listed charge's lowest state in the main cell was tested by our DFT code's search for lower electronic states. A charged cell is corrected to a lone defect by our own form of the dielectric-slab correction (after Komsa and others, Phys. Rev. X 4, 031044), with r²SCAN+rVV10's static polarisabilities and the far atoms' potentials. The large cell has 256 sites.", "lab_check_and_known_error": "This kind missed its lab check for levels, sites and ionisation energies, and passed it for the type of doping. The levels were measured by tunnelling in Mo and W dichalcogenides on substrates, while these sheets are free, and are themselves uncertain by 0.1 to 0.35 eV. With spin–orbit shifts added, HSE06's one-electron levels missed 21 measured depths by 0.30 eV on average (14% of the gap, against a mark of 10%), mostly by being shallower, and ordered 87% of clearly different pairs rightly. Its charge transition levels missed 12 by 0.29 eV (15%), the screened hybrid's by 0.27 (14%), and both ordered only 55% rightly. HSE06 had the measured type of doping in 24 of 26 cases, and the site, shape or spin in 10 of 14, some of them measured on thicker crystals, and two hosts' ionisation energies missed by 3% on average. Before doubtful measurements were set aside those were 25 of 29, 10 of 15 and, for three hosts, 6%. No formation energy was checked against a measurement. In r²SCAN+rVV10, and mostly in Mo and W dichalcogenides, a cell about twice as large moved formation energies and levels by 0.02 eV on average (under 1% of the mean energy or gap), though a shallow carrier's can move by 0.2. In that functional VASP repeated 49 formation energies to 0.02 eV on average (0.7% of their mean size), and 99 levels to under 0.01 eV (0.3% of the gap). In 59 cases from across this kind, a search with three times the starts found an HSE06 state that was over 0.1 eV lower (4% of a typical gap) at 10 of 195 charges, by up to 0.85 eV, though at none in a Mo or W dichalcogenide.", "definitions": "A defect counts as named while its guests stay near their sites and no other atom leaves its own by most of a bond. Other defects of the same atoms, such as swaps, weren't searched in full. Charge transition levels are thermodynamic, between the lowest shapes and spins found at each charge, and include the weakly screened energy of charging a sheet in vacuum. Of the band gaps, only the screened hybrid's and G₀W₀'s have that energy too, so a level just beyond another method's edge (a negative depth) can be inside a free sheet's gap. The screened hybrid's depths can be a few tenths of an eV too large, as its gap is mostly wider than G₀W₀'s and lacks spin–orbit coupling. A substrate or a dielectric would narrow the gap, and make donors and acceptors shallower. A carrier spreads over the cell if its mean weight on the outer half of the atoms is over 60% of that on all. A charge that is only such a carrier isn't counted, and a method that doesn't hold a charge has no value for its levels. A defect that is positive at mid-gap acts as a donor, and one that is negative as an acceptor, while a neutral one may still be a deep trap. There two charges are given where a level lies within 0.1 eV, and a neutral defect's spread carrier counts as given up. The screening length is 2π times the in-plane polarisability. One-electron levels are Kohn–Sham eigenvalues above that method's valence band, aligned by the far atoms with no charge correction. They're among the ten bands on either side of the last filled one, less those that spread over the cell. Without spin or spin–orbit coupling each holds two electrons. HSE06's solid reservoirs have r²SCAN+rVV10's cells, which are scaled to its own minimum unless they hold layers, chains or molecules. In a limit that is rich in one of the host's elements, the monolayer sets the other's, and no further compound is considered. A method in which the monolayer is unstable against its elements has no such limits. Heights count from the bent sheet, and nearest atoms are in Å from the defect's middle, with z along the normal. Moments are Hirshfeld's. A small v is a vacancy.", "notes": ["HSE06 suits metals poorly, so its formation energies that rest on metallic Pt are less sure, though the levels don't rest on that. In HSE06, r²SCAN+rVV10 and rev-vdW-DF2 that metal has a cohesion of about 4.9, 6.1 and 5.9 eV an atom.", "In r²SCAN+rVV10 the level to the charge +2 lies well inside the valence band, and isn't listed.", "At the charge +1, r²SCAN+rVV10 didn't hold a further hole at the defect.", "In HSE06 the level to the charge -2 lies well inside the conduction band, and isn't listed."], "host_values": {"lattice_constants_Å": {"HSE06": [4.039], "r²SCAN+rVV10": [4.007], "rev-vdW-DF2": [4.049]}, "bonds_in_HSE06_Å": {"In–Se": [2.65], "In–In": [2.8]}, "band_gap_eV": {"HSE06": 2.27, "screened hybrid": 3.18, "r²SCAN+rVV10": 2.07, "rev-vdW-DF2": 1.46, "r²SCAN+rVV10 with spin–orbit coupling": 2.05, "G₀W₀ from r²SCAN, on HSE06's structure": 3.02}, "valence_band_from_the_vacuum_eV": {"HSE06": -6.43, "screened hybrid": -6.95, "r²SCAN+rVV10": -6.27, "rev-vdW-DF2": -6.16, "r²SCAN+rVV10 with spin–orbit coupling": -6.24}, "static_screening_length_in_r²SCAN+rVV10_Å": 40.1, "carriers_trapped_by_the_perfect_sheet": {"about": "In the same cells and methods, the sheet with no defect was searched for a pair of holes or of electrons that traps itself, from joined atoms and broken bonds, and in HSE06 for a single carrier, from a few distortions. A positive depth means that they are lower trapped than in the band, and a negative one that the state is metastable. No barrier to trapping was calculated, and none of this was checked against a measurement.", "states": [{"carriers": "a hole", "structure_in_HSE06": "No bond is made or broken. The largest moment is 0.09 μB, on Se.", "transition": "(+1/0)", "above_the_valence_band_eV": {"HSE06": -0.24, "screened hybrid": 0.2}}, {"carriers": "two holes", "structure_in_HSE06": "One In lies 1.09 Å outwards from a site of In, with 3 Se at 2.52 Å. One In lies 1.09 Å outwards from a site of In, with 3 Se at 2.52 Å. Those two sites are 2.80 Å apart, one above the other.", "transition": "(+2/0)", "above_the_valence_band_eV": {"HSE06": -0.41, "screened hybrid": -0.05, "r²SCAN+rVV10": -0.74}}]}, "formation_energy_eV_per_formula_unit": {"HSE06": -1.29, "r²SCAN+rVV10": -1.2, "rev-vdW-DF2": -0.89}}, "formation_energy_when_neutral_eV": {"from fcc Pt and solid Se (P3_121)": {"HSE06": 2.11, "r²SCAN+rVV10": 2.44, "rev-vdW-DF2": 2.1, "r²SCAN+rVV10 in the large cell": 2.47}, "on the two limits": "They are lower bounds, since a guest's own compounds with the host's elements may form first, which can raise them by several eV.", "In-rich, with Pt from fcc Pt": {"HSE06": 0.81, "r²SCAN+rVV10": 1.24, "rev-vdW-DF2": 1.21}, "Se-rich, with Pt from fcc Pt": {"HSE06": 2.11, "r²SCAN+rVV10": 2.44, "rev-vdW-DF2": 2.1}}, "charge_with_the_Fermi_level_at_mid_gap": {"HSE06": "0", "screened hybrid": "0", "r²SCAN+rVV10": "0", "rev-vdW-DF2": "0"}, "charges_stable_within_the_gap": {"HSE06": [0], "screened hybrid": [0, -1]}, "charge_transition_levels": [{"transition": "(0/-1)", "from_the_vacuum_eV": {"HSE06": -3.87, "screened hybrid": -3.93, "r²SCAN+rVV10": -3.85, "r²SCAN+rVV10 with spin–orbit coupling": -3.89, "r²SCAN+rVV10 in the large cell": -3.87}, "above_the_valence_band_eV": {"HSE06": 2.56, "screened hybrid": 3.01, "r²SCAN+rVV10": 2.42, "r²SCAN+rVV10 with spin–orbit coupling": 2.35, "r²SCAN+rVV10 in the large cell": 2.4}, "below_the_conduction_band_eV": {"HSE06": -0.29, "screened hybrid": 0.17, "r²SCAN+rVV10": -0.35, "r²SCAN+rVV10 with spin–orbit coupling": -0.3, "r²SCAN+rVV10 in the large cell": -0.33}}], "agreement_of_the_methods": "HSE06, r²SCAN+rVV10 and rev-vdW-DF2 agree on the sign of the formation energy from the elements, and span 0.34 eV, or 14% of the largest. HSE06, screened hybrid, r²SCAN+rVV10 and rev-vdW-DF2 agree on its charge at mid-gap. From the vacuum, the 3 functionals' (0/-1) levels span 0.08 eV, or 4% of HSE06's gap.", "states": [{"charge": 0, "method": "HSE06", "net_spin_μB": 0, "structure": "One Pt lies 0.11 Å outwards from a site of Se, with 3 In at 2.61 Å.", "Bader_charges_e": ["Pt -0.70"], "one_electron_levels_in_the_gap_eV": {"HSE06": ["0.02: filled, 61% on Se, 34% on In, 5% on Pt"], "r²SCAN+rVV10 with spin–orbit coupling": ["0.02 (×2): filled", "2.04 (×2): empty"]}, "nearest_atoms": ["Pt 0.00 0.00 2.70", "In 1.92 1.11 1.32", "In 0.00 -2.21 1.32", "In -1.92 1.11 1.32", "Se 2.00 3.45 2.61", "Se -3.98 0.00 2.61", "Se -1.99 3.45 2.60", "Se 1.99 -3.45 2.61", "Se 3.99 0.01 2.60", "Se -1.98 -3.45 2.61"]}, {"charge": -1, "method": "HSE06", "net_spin_μB": 1, "structure": "One Pt lies 0.12 Å outwards and 0.06 Å sideways from a site of Se, with 3 In at 2.57 Å. Around a taken site of Se, In–In has closed from 4.04 to 3.52 Å.", "largest_moments_μB": ["Pt 0.31", "In 0.12", "In 0.07", "In 0.07"], "Bader_charges_e": ["Pt -0.78"], "one_electron_levels_in_the_gap_eV": {"HSE06": ["0.04: up, filled, 66% on Se, 34% on In", "0.09: up, filled, 65% on Se, 34% on In", "0.18: up, filled, 56% on Se, 34% on In, 10% on Pt", "1.96: up, filled, 44% on In, 30% on Se, 25% on Pt", "0.07: down, filled, 64% on Se, 34% on In", "0.10: down, filled, 65% on Se, 34% on In", "0.22: down, filled, 54% on Se, 35% on In, 10% on Pt"], "r²SCAN+rVV10 with spin–orbit coupling": ["0.06 (×2): filled", "0.10 (×2): filled", "0.22 (×2): filled", "1.88: filled"]}, "charge_correction_eV": 0.67, "nearest_atoms": ["Pt 0.00 0.00 2.81", "In -0.23 -2.17 1.45", "In -1.99 0.88 1.45", "In 1.95 1.12 1.55", "Se -2.03 3.35 2.64", "Se 1.89 -3.43 2.64", "Se 2.04 3.55 2.70"]}], "run_times": ["r²SCAN+rVV10 single point in our DFT code (36 atoms): 12 s on 4 vCPUs (AMD EPYC).", "r²SCAN+rVV10 rough relaxations of the search, up to eight in turn, in our DFT code, 17 runs (36 atoms): 20 to 818 s each on 4 vCPUs (AMD EPYC 9755).", "relaxations with a learned potential, and not DFT (36 atoms): 2 s on one shared H100.", "relaxations with the learned potential PET-MAD, and not DFT (36 atoms): 64 s on 16 vCPUs (AMD EPYC).", "r²SCAN+rVV10 single point in our DFT code, 3 runs (144 atoms): 93 to 193 s each on 16 vCPUs (AMD EPYC, AMD EPYC 9755).", "r²SCAN+rVV10 relaxation in our DFT code, 7 runs (144 atoms): 310 to 565 s each on 16 vCPUs (AMD EPYC 9755, Intel Xeon 6975P-C).", "r²SCAN+rVV10 relaxation in our DFT code, in which at least one calculation stopped for want of memory, 3 runs (144 atoms): 210 to 227 s each on 16 vCPUs (AMD EPYC 9755, Intel Xeon 6975P-C).", "r²SCAN+rVV10 relaxation in our DFT code, 5 runs (144 to 256 atoms): 19 to 47 s each on one H100.", "HSE06 single point in our DFT code (144 atoms): 15 s on one H200.", "HSE06 relaxation in our DFT code, 7 runs (144 atoms): 16 to 40 s each on one H100.", "HSE06 search for a lower electronic state in our DFT code, 3 runs (144 atoms): 55 to 66 s each on one H100.", "r²SCAN+rVV10 search for a lower electronic state in our DFT code, in which at least one calculation stopped for want of memory, 2 runs (144 atoms): 278 to 696 s each on 16 vCPUs (AMD EPYC 9755, Intel Xeon 6975P-C).", "r²SCAN+rVV10 search for a lower electronic state in our DFT code, 2 runs (144 atoms): 24 to 26 s each on one H100.", "screened hybrid single point in our DFT code (144 atoms): 60 s on one H200.", "screened hybrid single point with a search for a lower electronic state in our DFT code, 3 runs (144 atoms): 113 to 299 s each on one H100.", "rev-vdW-DF2 single point in our DFT code (144 atoms): 48 s on 16 vCPUs (AMD EPYC).", "rev-vdW-DF2 relaxation with a search for a lower electronic state in our DFT code, 3 runs (144 atoms): 195 to 774 s each on 16 vCPUs (AMD EPYC 9755, Intel Xeon 6975P-C).", "r²SCAN+rVV10 spin–orbit single point in our DFT code (144 atoms): 19 s on one H200.", "r²SCAN+rVV10 spin–orbit single point with a search for a lower electronic state in our DFT code, 2 runs (144 atoms): 38 to 76 s each on one H100.", "r²SCAN+rVV10 single point in our DFT code, 2 runs (144 to 256 atoms): 21 to 22 s each on one H100.", "r²SCAN+rVV10 single point in our DFT code, in which at least one calculation stopped for want of memory (144 atoms): 241 s on 16 vCPUs (AMD EPYC 9755)."]}